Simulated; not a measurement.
{"formula": "Y4Au2Zn", "space_group": "R-3m", "property": "orbital make-up of the electronic states", "method": {"name": "r²SCAN, with Löwdin's projections of the states", "program": "our DFT code", "known_error": "In our tests on 61 crystals, our DFT code and VASP agreed within 0.05 eV on a centre and 1 point on a share nine times in ten, but another choice of orbitals often changes a share by 10 to 60% of itself, and typically moves a centre by 0.1 eV, or by 0.3 for an early metal's d and 0.7 for a metal's p."}, "notes": ["Our DFT code projects the states on free atoms' orbitals, made orthogonal by Löwdin's method, and our own script averages over energy, so counts and shares are approximate.", "A shell's centre is the mean energy of the middle 80% of its filled states, over all its element's atoms, and its marks are the means around their 10% and 90% points. Its count includes its share of the bonds, so a formally empty shell has one too.", "In our tests against measurement (in arXiv:1505.05245 and arXiv:2007.11150), r²SCAN put the d states of Zn and Cd 1.6 to 3.2 eV too high.", "Energies are from the Fermi level, and states are counted down to −12 eV, or −17 for Y 4d and Zn 3d. A shell may have gaps between its marks, so its centre is a mean and needn't be a level. Weight in a distant band can pull a mark far out, and the centre too.", "Densities of states are of both spins, and are converged to about 5%, except beside narrow peaks and in dips. Those at the Fermi level are averaged over about 0.1 eV, so beside a steep edge they take in its tail.", "The rest of the states lies in shells that aren't named, such as most elements' outer s, or in no orbital, as between the atoms. Most metals' empty p shells aren't projected on, so their neighbours' counts and shares take in part of that weight.", "The d shell of Y is wide enough to take in part of the neighbours' states, so its weight in the filled states and at the Fermi level can be too high.", "These states are calculated without spin–orbit coupling, which would split Au 5d."], "values": {"filled_shells": {"Y 4d": {"electrons_per_atom": 2.2, "centre_eV": -2.0, "lower_mark_eV": -5.3, "upper_mark_eV": -0.2}, "Au 5d": {"electrons_per_atom": 9.5, "centre_eV": -5.19, "lower_mark_eV": -5.4, "upper_mark_eV": -4.9}, "Zn 3d": {"electrons_per_atom": 9.9, "centre_eV": -7.33, "lower_mark_eV": -7.4, "upper_mark_eV": -7.3}}, "states_at_the_fermi_level_per_eV_per_atom": 0.58, "mean_states_per_eV_per_atom_in_ranges_from_the_fermi_level": {"−1.5 to 0 eV": 0.7, "−0.3 to 0 eV": 0.79, "0 to 0.3 eV": 0.64, "0 to 1.5 eV": 0.89}, "shares_at_the_fermi_level_percent": {"Y 4d": 70, "Au 5d": 4, "the rest": 26}, "states_at_the_fermi_level_per_eV_per_atom_of_its_element": {"Y 4d": 0.72, "Au 5d": 0.077, "Zn 3d": 0.01}}, "structure": {"cell": {"a": 5.01, "c": 24.524}, "sites": [["Y", "6c", 0, 0, 0.1258], ["Y", "6c", 0, 0, 0.3765], ["Au", "6c", 0, 0, 0.2492], ["Zn", "3a", 0, 0, 0]], "relaxed_in": "r²SCAN", "starting_structure": "a calculated one from the Alexandria database"}, "ground_state": {"method": "r²SCAN", "program": "our DFT code", "energy_above_hull_meV_per_atom": 91, "magnetic_order": "none"}, "notes_on_the_results": {"notes": ["Within 1.5 eV of the Fermi level the density of states, per eV and atom and averaged over about 0.1 eV, is highest (1.54) at +0.65 eV. It stays above half of that from +0.18 to +1.03 eV. Within 1.5 eV of the Fermi level it is lowest (0.27) at +1.20 eV."]}, "run_times": {"this_property": ["Our DFT code, r²SCAN single point with density of states (7 atoms, 8×8×8 k-mesh, 15×15×15 k-mesh for the density of states): 20 s on 16 vCPUs (AMD EPYC)."]}}